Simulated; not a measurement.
{"formula": "KCN", "space_group": "Pmmn", "property": "the elastic constants, and the bulk, shear and Young's moduli, in a hybrid", "method": {"name": "small strains in a hybrid, starting from the crystal as relaxed in r²SCANh", "program": "dft", "run_in": "r²SCANh", "as_run": ["The DFT code strained the relaxed crystal in r²SCANh. Its stresses are corrected for a coarse k-mesh by runs of r²SCAN."], "by_quantity": ["elastic constant C₁₁, elastic constant C₁₂, elastic constant C₁₃, elastic constant C₃₃, elastic constant C₄₄, elastic constant C₆₆: r²SCANh; in the model cell's axes, which needn't be the real crystal's"], "in_general": "The crystal is strained slightly along each independent direction, in the hybrid that relaxed it and its own magnetic order. Each cell's atoms are relaxed on a coarse k-mesh, and r²SCAN's change of stress on a fine one corrects for that, except in a magnetic or correlated insulator, or where a strain nearly closes r²SCAN's gap. The moduli are Hill's means at 0 K. The DFT code relaxes the crystal and each strained cell's atoms, and gives the stresses. Our own scripts combine them and fit the constants.", "caveats": ["At room temperature it is cubic, with its CN ions oriented at random. This is the ordered orthorhombic form that it takes when cold."]}, "notes": ["The DFT code strained the relaxed crystal in r²SCANh. Its stresses are corrected for a coarse k-mesh by runs of r²SCAN."], "caution": "Some of these results are doubtful; see the notes after them.", "values": {"bulk_modulus_in_GPa": 18, "shear_modulus_in_GPa": 6, "Young's_modulus_in_GPa": 17}, "structure": {"origin_choice": 2, "cell": {"a": 4.198, "b": 6.078, "c": 5.292}, "sites": [["K", "2a", 0.25, 0.25, 0.2232], ["C", "2b", 0.25, 0.75, 0.3601], ["N", "2b", 0.25, 0.75, 0.1399]], "relaxed_in": "r²SCANh", "starting_structure": "a calculated one from the Materials Cloud three-dimensional crystals database, as copied in the data set Massive Atomic Diversity"}, "notes_on_the_results": {"notes": ["Elastic constants in GPa (atoms relaxed under strains of about 1%, x along a and y in the plane of a and b): C₁₁ = 27.8, C₁₂ = 3.9, C₁₃ = 20.1, C₂₂ = 36.1, C₂₃ = 5.5, C₃₃ = 39.9, C₄₄ = 3.1, C₅₅ = 4.0, C₆₆ = 4.6.", "A polycrystal, by Hill's mean: bulk modulus 17.6 GPa, shear modulus 6.2 GPa, Young's modulus 16.6 GPa, Poisson's ratio 0.34. The crystal is so anisotropic that the mean is only a rough guide, since Reuss's and Voigt's bounds put the shear modulus between 5.0 and 7.3 GPa.", "Held at the hybrid's lattice and not its own, and with its atoms relaxed, r²SCAN gives a bulk modulus of 17.8 GPa and a shear modulus of 6.1 GPa."]}, "run_times": {"this_calculation": ["r²SCAN relaxation in a fixed cell for the elastic constants, 7 runs (6 atoms, 144 k-points): from 10 s (4 steps) to 27 s (5 steps) on 4 vCPUs (Intel Xeon), summing to 2.0 min.", "r²SCANh relaxation in a fixed cell for the elastic constants, 6 runs (6 atoms, 36 k-points): from 5 s (3 steps) to 12 s (2 steps) on 16 vCPUs, summing to 45 s.", "r²SCAN single point for the elastic constants, 12 runs (6 atoms): from 3 s (36 k-points) to 7 s (144 k-points) on 4 vCPUs (Intel Xeon), summing to 57 s.", "Together these used 24 vCPU-minutes."]}}